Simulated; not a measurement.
{"formula": "Pd5Pt6In", "space_group": "Immm", "property": "orbital make-up of the electronic states", "method": {"name": "r²SCAN, with Löwdin's projections of the states", "program": "our DFT code", "known_error": "In our tests on 61 crystals, our DFT code and VASP agreed within 0.05 eV on a centre and 1 point on a share nine times in ten, but another choice of orbitals often changes a share by 10 to 60% of itself, and typically moves a centre by 0.1 eV, or by 0.3 for an early metal's d and 0.7 for a metal's p."}, "notes": ["Our DFT code projects the states on free atoms' orbitals, made orthogonal by Löwdin's method, and our own script averages over energy, so counts and shares are approximate.", "A shell's centre is the mean energy of the middle 80% of its filled states, over all its element's atoms, and its marks are the means around their 10% and 90% points. Its count includes its share of the bonds, so a formally empty shell has one too.", "Energies are from the Fermi level, and states are counted down to −12 eV, or −17 for In 5s and In 5p. A shell may have gaps between its marks, so its centre is a mean and needn't be a level. Weight in a distant band can pull a mark far out, and the centre too.", "Densities of states are of both spins, and are converged to about 5%, except beside narrow peaks and in dips. Those at the Fermi level are averaged over about 0.1 eV, so beside a steep edge they take in its tail.", "The rest of the states lies in shells that aren't named, such as most elements' outer s, or in no orbital, as between the atoms. Most metals' empty p shells aren't projected on, so their neighbours' counts and shares take in part of that weight.", "These states are calculated without spin–orbit coupling, which would split In 5p and Pt 5d."], "values": {"filled_shells": {"Pd 4d": {"electrons_per_atom": 9.2, "centre_eV": -2.73, "lower_mark_eV": -5.1, "upper_mark_eV": -0.6}, "Pt 5d": {"electrons_per_atom": 9.0, "centre_eV": -3.03, "lower_mark_eV": -5.3, "upper_mark_eV": -0.6}, "In 5s": {"electrons_per_atom": 1.1, "centre_eV": -6.95, "lower_mark_eV": -8.8, "upper_mark_eV": -2.4}, "In 5p": {"electrons_per_atom": 2.1, "centre_eV": -4.41, "lower_mark_eV": -6.9, "upper_mark_eV": -1.4}}, "states_at_the_fermi_level_per_eV_per_atom": 1.34, "mean_states_per_eV_per_atom_in_ranges_from_the_fermi_level": {"−1.5 to 0 eV": 1.44, "−0.3 to 0 eV": 1.61, "0 to 0.3 eV": 0.95, "0 to 1.5 eV": 0.46}, "shares_at_the_fermi_level_percent": {"Pt 5d": 54, "Pd 4d": 39, "In 5p": 1, "the rest": 5}, "states_at_the_fermi_level_per_eV_per_atom_of_its_element": {"Pd 4d": 1.27, "Pt 5d": 1.46, "In 5s": 0.052, "In 5p": 0.15}}, "structure": {"cell": {"a": 3.92, "b": 8.009, "c": 11.776}, "sites": [["Pd", "2a", 0, 0, 0], ["Pd", "4i", 0, 0, 0.3353], ["Pd", "4j", 0.5, 0, 0.1673], ["Pt", "4h", 0, 0.2554, 0.5], ["Pt", "8l", 0, 0.2473, 0.1678], ["In", "2d", 0.5, 0, 0.5]], "relaxed_in": "r²SCAN", "starting_structure": "a calculated one from the Alexandria database"}, "ground_state": {"method": "r²SCAN", "program": "our DFT code", "energy_above_hull_meV_per_atom": 15, "magnetic_order": "none"}, "notes_on_the_results": {"notes": ["Within 1.5 eV of the Fermi level the density of states, per eV and atom and averaged over about 0.1 eV, is highest (1.64) at −0.25 eV. Within 1.5 eV of the Fermi level it is lowest (0.24) at the upper end of that range."]}, "run_times": {"this_property": ["Our DFT code, r²SCAN single point with density of states (12 atoms, 10×10×10 k-mesh, 19×19×19 k-mesh for the density of states): 2.1 min on 16 vCPUs (AMD EPYC)."]}}